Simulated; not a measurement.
{"formula": "Sc2O3", "space_group": "Ia-3", "property": "point defect", "of": {"defect": "Mg on Sc's site", "site": ["Sc", "24d", 0.2859, 0, 0.25]}, "method": {"name": "r²SCAN supercell at one k-point, searched from several starting structures in PBEsol, corrected for its size, and set against HSE06's band edges, with the energies of the states that are stable or nearly so from a larger supercell of 160 atoms", "program": "VASP 6.6.1, with our DFT code for the band edges and the permittivity, and pydefect 0.10.1 for the correction", "known_error": "Twenty-four acceptors' levels were 0.26 eV from measured ones on average, and mostly too deep, and localised holes were up to 0.8 eV too deep; formation energies were 0.5 eV off for Schottky and Frenkel pairs, nearly all in halides, and a like calculation of neutral oxygen vacancies was 0.8 eV off; those tests had no larger supercell, with which 21 acceptors' error fell from 0.22 to 0.16 eV."}, "notes": ["The remaining notes are on the crystal's structure and ground state.", "The gap in r²SCAN is typically 20 to 30% too narrow, by our tests."], "caution": "Some of these results are doubtful; see the notes after them.", "values": {"host_band_gap_eV": 5.7, "stable_charges": [1, 0, -1], "transition_levels": [{"charges": "+1/0", "above_valence_band_eV": null, "below_conduction_band_eV": null}, {"charges": "0/-1", "above_valence_band_eV": 1.06, "below_conduction_band_eV": 4.63, "kind": "hole localised at the defect"}], "formation_energy_with_fermi_level_at_valence_band_top_eV": {"+1": 1.04, "0": 1.75, "-1": 2.82}, "formation_energy_with_fermi_level_in_mid_gap_eV": -0.03, "growth_for_these_energies": {"favours_the_defect": "most", "chemical_potentials_from_elements_at_0_K_eV": {"Mg": -4.85, "Sc": -7.99}, "in_equilibrium_with": ["O₂ gas at 1000 K and 1 bar", "solid MgO from the Materials Project"]}, "unpaired_electrons": {"+1": 0, "0": 1, "-1": 0}, "capture_of_a_carrier": {"charge_before": 0, "captures": "electron", "zero_phonon_line_eV": 4.63, "relaxation_energy_eV": 1.13, "mean_phonon_energy_meV": 59, "huang_rhys_factor": 19.3, "classical_barrier_to_nonradiative_capture_eV": 2.7, "emission_peak_if_radiative_eV": 3.5, "emission_width_at_300_K_eV": 0.67}}, "structure": {"cell": {"a": 9.836}, "sites": [["Sc", "8a", 0, 0, 0], ["Sc", "24d", 0.2859, 0, 0.25], ["O", "48e", 0.0955, 0.1415, 0.6312]], "relaxed_in": "r²SCAN", "starting_structure": "a measured one from the Crystallography Open Database"}, "ground_state": {"method": "r²SCAN", "program": "our DFT code", "energy_above_hull_meV_per_atom": 0, "magnetic_order": "none"}, "notes_on_the_results": {"notes": ["Charges from +3 to −1 were calculated, in a supercell of 80 atoms whose images lie 9.8 Å apart. There, at one mean-value k-point, away from Γ, VASP relaxed 35 defect structures with PBEsol, and then, with r²SCAN, the best at each charge that the defect held. A relaxation stops, often at its first step in the second functional, once it is predicted to gain under 4 meV more in the first or 8 meV in the second, and that gain is counted. One that runs out of steps may have up to 50 meV left. The size correction (after Kumagai and Oba) uses a static permittivity of 15.6. Each of two sites of Sc had its own search through the charges. The numbers here are for the site Sc2, on which the defect costs least in r²SCAN, to within 0.05 eV, at a charge of 0.", "Aligned by the mean electrostatic potential, HSE06's valence-band top lies 0.68 eV below r²SCAN's, and its conduction-band bottom 0.57 eV above r²SCAN's, whose gap is 4.45 eV with the supercell's settings. Unless it is said below, a deep level stays put while those edges move, so its depth changes by that edge's shift.", "With r²SCAN, VASP also relaxed the states that are stable or nearly so in a larger supercell, of 160 atoms whose images lie 13.9 Å apart, and corrected them likewise. That changed their energies by +0.02 eV at +1, −0.01 eV at 0 with the hole trapped and +0.03 eV at −1. The results include those changes, while the structures, the relaxation that follows a capture and any other state's energy are the first cell's. Counting from the valence-band top, the first cell alone gave (+1/0) unsettled at 0.74 eV; (0/−1) at 1.03 eV.", "The level (+1/0) isn't settled, since if the localised hole comes out too deep, it comes out too near the valence band. The crossing (+1/−1) doesn't depend on that, and lies 0.89 eV above the valence-band top. At the level (0/−1) the hole is localised on a single O (one with 1 Mg and 3 Sc neighbours). Its energy is taken from the orbital that it empties, in the distorted cell with that orbital filled, since r²SCAN would spread it out, and moves with the valence-band top from r²SCAN to HSE06.", "At a charge of −1, it has 6 O at 2.06 to 2.19 Å, where Sc had 6 O at 2.08 to 2.16 Å. At a charge of +1, it has 6 O at 2.04 to 2.10 Å, where Sc had 6 O at 2.08 to 2.16 Å. At a charge of 0 the defect has the localised hole. 65% of its orbital is on one O, with 9% on another O nearby. The first O's 3 bonds to Sc, of 2.05 to 2.09 Å, lengthen by between 0.05 and 0.14 Å, and its bond to Mg, of 2.18 Å, lengthens by 0.28 Å. The O moves 0.19 Å relative to those neighbours.", "At a charge of 0 the defect can capture an electron from the conduction-band bottom, which frees 4.63 eV. The atoms then move, by 1.8 amu^½ Å in mass-weighted distance, and give 1.13 eV to phonons, so the emission peaks at 3.50 eV. Of that relaxation, 0.32 eV is the correction for the cell's size, mostly for the ions' polarisation beyond it. The motion and its forces are only those within the cell. By the forces that set off that motion, the phonons' mean energy is 59 meV, and so the Huang–Rhys factor is 19. That makes the band 0.61 eV wide at half its height in the cold, and 0.67 eV at 300 K. The two states' parabolas cross 2.7 eV up, which is the classical barrier to capture without light. Any error in HSE06's gap passes into these energies. Stiff modes rule the phonons' mean energy, so the Huang–Rhys factor is a lower bound. In our tests in GaN, this method's emission peaks were 0.15 to 0.9 eV too low.", "The levels on the other site are only for information, and are from r²SCAN's energies in the first supercell, counted from HSE06's valence-band top. On Sc1 it costs 0.08 eV less in mid-gap, and has (+1/0) unsettled at 0.15 eV; (0/−1) at 0.86 eV.", "By this method a hole also traps itself in the perfect crystal, by 0.44 eV, so no more than the rest of its depth binds it to the defect.", "These numbers aren't settled, and are only for information. Counted from the valence-band top, the runs put the level (+1/0) at 0.71 eV.", "O₂ is taken as no richer than at 1000 K and 1 bar, and all else is at 0 K. With the Fermi level less than 2.88 eV below the conduction-band bottom its energy is below zero, so it would form until it had pushed the Fermi level back.", "The charge 0 is stable by only 0.18 eV, which is within this method's error, so it may not be stable at all. This Mg has no valence electron left to give once the defect's charge is −1, so at +1 the further holes are on the host's atoms, some of which may have formed a new bond. Only the nearest neighbours are listed, so longer bonds may be left out. An element's sites are numbered in the order in which the structure lists them. HSE06 often makes so wide a gap too narrow, by a few tenths of an eV or, in the widest, by over 2 eV, so levels may lie further from one edge or both than is given, and one just inside the true gap may be missed. The edges' error also passes into the formation energies of charged states, and of those with a shallow or localised carrier.", "The remaining notes are on the crystal's structure and ground state.", "Only estimates put some other structures of this formula higher, so one may still be lower. They rest partly on a stored DFT result in ABINIT's r²SCAN, shifted by a fit to the scale of our DFT code's r²SCAN, and partly on a structure that a learned potential relaxed, and DFT didn't."]}, "run_times": {"this_property": ["Our DFT code, r²SCAN single point (40 atoms, 3×3×3 k-mesh): 9 s on 4 vCPUs (AMD EPYC).", "Our DFT code, HSE06 single point with band energies (40 atoms, 3×3×3 k-mesh, bands at 3 k-points): 2.1 min on 16 vCPUs (AMD EPYC).", "Our DFT code, r²SCAN single point with band energies (40 atoms, 4×4×4 k-mesh, bands at 4 k-points): 6 s on 16 vCPUs (AMD EPYC).", "Our DFT code, r²SCAN DFPT Γ-point phonons, permittivity and Born charges with their ground state (40 atoms, 3×3×3 k-mesh, further k-points of its own for the field's response): 77 s on 16 vCPUs (AMD EPYC).", "pydefect, finite-size charge corrections, 49 runs: 2 to 4 s each on 4 vCPUs, summing to 1.9 min.", "Its runs, timed or not, include those on the perfect crystal, and any on an element, but not those behind its hull of competing phases."]}}